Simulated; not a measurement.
{"formula": "Y2MgGa9", "space_group": "P4/mmm", "property": "electric field gradients and quadrupole couplings", "method": {"name": "r²SCAN", "program": "dft", "known_error": "In our tests on 74 crystals, 83 quadrupole couplings of various elements lay typically 10% from the measured ones, and within 25% four times in five, though small ones can be far off."}, "notes": ["The gradients are for atoms at rest. Vzz is the tensor's principal value of largest size. A coupling is the size of eQVzz/h, for the isotope's tabulated quadrupole moment Q (Stone, IAEA, INDC(NDS)-0833, 2021). A site's number counts its element's sites in the structure's order."], "caution": "Some of these results are doubtful; see the notes after them.", "structure": {"cell": {"a": 4.219, "c": 12.609}, "sites": [["Y", "2g", 0, 0, 0.328], ["Mg", "1a", 0, 0, 0], ["Ga", "1c", 0.5, 0.5, 0], ["Ga", "2e", 0, 0.5, 0.5], ["Ga", "2h", 0.5, 0.5, 0.3416], ["Ga", "4i", 0, 0.5, 0.1547]], "relaxed_in": "r²SCAN", "starting_structure": "a calculated one from the Alexandria database"}, "values": {"sites": {"Y": {"Vzz_1e21_V_per_m2": 0.64, "asymmetry": 0.0}, "Mg": {"Vzz_1e21_V_per_m2": 0.06, "asymmetry": 0.0, "isotope": "25Mg", "quadrupole_coupling_size_MHz": 0.265, "highest_NQR_line_MHz": 0.08}, "Ga1": {"Vzz_1e21_V_per_m2": 0.68, "asymmetry": 0.0, "Vzz_axis": "along c", "isotope": "69Ga", "quadrupole_coupling_size_MHz": 2.8, "highest_NQR_line_MHz": 1.4}, "Ga2": {"Vzz_1e21_V_per_m2": 5.87, "asymmetry": 0.34, "Vzz_axis": "at right angles to c", "isotope": "69Ga", "quadrupole_coupling_size_MHz": 24.3, "highest_NQR_line_MHz": 12.4}, "Ga3": {"Vzz_1e21_V_per_m2": 7.46, "asymmetry": 0.0, "Vzz_axis": "along c", "isotope": "69Ga", "quadrupole_coupling_size_MHz": 30.8, "highest_NQR_line_MHz": 15.4}, "Ga4": {"Vzz_1e21_V_per_m2": 4.73, "asymmetry": 0.15, "Vzz_axis": "at right angles to c", "isotope": "69Ga", "quadrupole_coupling_size_MHz": 19.6, "highest_NQR_line_MHz": 9.82}}}, "ground_state": {"method": "r²SCAN", "program": "dft", "energy_above_hull_meV_per_atom": 75, "magnetic_order": "none"}, "notes_on_the_results": {"notes": ["By Löwdin's projections, Ga2's p orbital along the axis of Vzz holds 0.59 electrons, and the two across it 0.73 each on average; Ga3's p orbital along the axis of Vzz holds 0.55 electrons, and the two across it 0.71 each on average; Ga4's p orbital along the axis of Vzz holds 0.58 electrons, and the two across it 0.76 each on average. These counts move charge from anions to cations, so they compare only between sites with like neighbours, and to about 0.03 electron. In our tests an imbalance of under 0.2 electron followed the gradient poorly.", "At Y and Mg, a coarser mesh of k-points may change the gradient by up to a quarter, or by 0.04 × 10²¹ V/m² where it is small."]}, "run_times": {"this_property": ["r²SCAN single point with electric field gradients (12 atoms, 864 k-points): 11 s on 16 vCPUs (AMD EPYC).", "r²SCAN single point with electric field gradients (12 atoms, 392 k-points): 24 s on 4 vCPUs (AMD EPYC).", "r²SCAN single point (12 atoms, 392 k-points): 31 s on 4 vCPUs (AMD EPYC).", "Together these used 6.6 vCPU-minutes."]}}